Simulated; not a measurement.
{"formula": "YCuMnTe3", "space_group": "Cmcm", "property": "lattice thermal conductivity", "of": {"temperature_K": 600}, "method": {"name": "the phonons' Boltzmann equation with three-phonon, four-phonon and isotope scattering but none by spins, and wave-like tunnelling between branches, on forces from r²SCAN+rVV10", "program": "The DFT code, phono3py 4.13 and FourPhonon 1.3, with our own scripts for the force constants", "known_error": "In our tests near 300 K, some in PBEsol, crystals that were too anharmonic for this method or had imaginary modes came out at 0.3 to 4 times the measured value."}, "notes": ["The crystal is taken as perfectly ordered, and any mixing of its elements on one kind of site, as in a solid solution, would usually lower the conductivity, and greatly if their masses differ widely.", "The forces are those of the antiferromagnetic state that was calculated, at 0 K. Heat that the spins carry is left out, and so is their scattering of phonons. That scattering would lower the lattice's part, above all where the spins are disordered. In our test at 300 K, MnF₂, MnO and MnTe, and NiO and Fe₂O₃ with a U, came out at 0.7 to 1.4 times their measured conductivities, but Cr₂O₃ at 3.4 times.", "An element's sites are numbered in the order in which the structure lists them.", "Wavevectors q are in the reciprocal axes of the conventional cell. After ≡ comes the shortest equivalent one.", "The values leave out spin–orbit coupling.", "The remaining notes are on the crystal's structure and ground state.", "The ground state's two gaps alone don't show whether spin–orbit coupling has inverted the bands.", "Without a U, the gap in r²SCAN+rVV10 of a compound with moments on an open d shell can be several times too narrow.", "With spin–orbit coupling a gap in r²SCAN+rVV10 is usually too narrow, unless the bands are inverted, so it needn't be nearer the real one than the gap without.", "r²SCAN+rVV10 can choose the wrong magnetic order, or give one to a crystal that really has none."], "caution": "Some of these results are doubtful; see the notes after them.", "values": {"conductivity_W_per_m_K": null}, "structure": {"cell": {"a": 4.131, "b": 14.502, "c": 11.302}, "sites": [["Y", "4a", 0, 0, 0], ["Cu", "4c", 0, 0.479, 0.25], ["Mn", "4c", 0, 0.8669, 0.25], ["Te", "4c", 0, 0.0857, 0.25], ["Te", "8f", 0, 0.3527, 0.0742]], "relaxed_in": "r²SCAN+rVV10", "starting_structure": "a calculated one from the Open Quantum Materials Database"}, "ground_state": {"method": "r²SCAN+rVV10", "program": "dft", "energy_above_hull_meV_per_atom": 83, "magnetic_order": "antiferromagnetic"}, "notes_on_the_results": {"notes": ["The conductivity isn't settled, since in displacements as large as thermal motion's at 600 K the cubic forces are 31.8% of the harmonic ones, and we trust force constants of the lattice at rest only up to 30%. The fitted force constants give no imaginary phonon.", "Its phonons' widths are on average 9.9% of their frequencies, where we trust this perturbation theory only up to 8%. The solution itself came to 0.87 W/(m K), as a mean over directions. That and the figures below may be far off, and count as no values. In our tests, crystals that were too anharmonic mostly came out at 0.4 to 0.9 times their measured conductivities, but CuI at 4 times. The force constants were fitted to the forces in 118 randomly displaced supercells, without the long-range forces of Born charges, which couldn't be calculated.", "By direction, the solution came to 1.48 W/(m K) along a, 0.33 along b and 0.80 along c. The lowest isn't settled, since much of it is tunnelling between modes, which this method overestimates across weakly bound layers or chains.", "The heat capacity is 1.46 MJ/(m³ K). In displacements as large as classical thermal motion's, the cubic forces are 32% of the harmonic ones. The strongest bonds set that figure, which says little of a loosely held atom. Over all the modes, most of which carry little heat, the phonons' widths are on average 9.9% of their frequencies. Four-phonon collisions make 15% of the scattering of those that carry the heat.", "Half of the heat is carried by phonons below 26 cm⁻¹, and nine tenths below 82, in a spectrum that reaches 218. Half is carried by free paths of over 11 nm, in modes that hold 1.2% of the heat capacity. Half is carried by phonons that are faster than 1.7 km/s, and half by those that live longer than 6.2 ps. These medians follow whichever modes still carry the heat, so more scattering can raise them.", "By frequency, in steps of 20 cm⁻¹ from zero, the shares of the heat are 20, 47, 18, 5, 4 and 2%, with 5% above 120. By branch, counted from the lowest at each wavevector, the first 6 carry 23, 25, 24, 7, 5 and 1%, and the other 30 together 15%.", "These are the 8 modes with the largest shares of the heat on this mesh of 750 wavevectors, each with its number of equivalent wavevectors, its frequency, speed and lifetime, and their joint share: branch 3 at q = (1/15, 1/5, 0), ×4, 23 cm⁻¹, 3.9 km/s, 17 ps, 3.5%; branch 3 at q = (1/15, 0, 0), ×2, 22 cm⁻¹, 4.0 km/s, 17 ps, 2.3%; branch 3 at q = (0, 1/5, 0), ×2, 10 cm⁻¹, 2.1 km/s, 64 ps, 1.9%; branch 3 at q = (1/15, 2/5, 0), ×4, 24 cm⁻¹, 3.2 km/s, 15 ps, 1.8%; branch 2 at q = (1/15, 4/5, 1/5), ×8, 25 cm⁻¹, 2.8 km/s, 12 ps, 1.8%; branch 1 at q = (1/15, 0, 0), ×2, 3 cm⁻¹, 1.2 km/s, 140 ps, 1.7%; branch 2 at q = (1/15, 4/5, 0), ×4, 23 cm⁻¹, 3.0 km/s, 18 ps, 1.7%; branch 1 at q = (1/15, 1/5, 0), ×4, 10 cm⁻¹, 1.8 km/s, 35 ps, 1.6%. The modes nearest Γ also stand for the longer waves that the mesh misses, so their shares, and those of the lowest frequencies, depend on the mesh. The four-phonon rates are sampled at random, so the lifetime and share of a mode that is scattered mostly that way can be far off.", "It would be 17% higher without four-phonon scattering, the same with one isotope of each element, and 1% lower by relaxation times, which treat every collision as resisting the flow. Tunnelling between modes gives 18% of it, or 0.15 W/(m K), which is left out of the shares of the heat above. Our own correction for the longest sound waves, which phono3py's mesh samples poorly, gives 8% of the conductivity. In grains of 100 nm, whose walls scatter every phonon, it is 0.74 W/(m K), or 85% as much. That includes 0.15 W/(m K) of tunnelling, which was calculated again with the walls' scattering added to the modes' widths. Of the heat in those grains, tunnelling aside, half is carried below 30 cm⁻¹ and nine tenths below 92, and the lowest three branches carry 66%. Tunnelling isn't calculated again for the mean values without four-phonon scattering and with one isotope of each element, but is held at 0.15 W/(m K).", "By the fitted force constants, the lowest optical mode at Γ is 36 cm⁻¹, with 68% of its kinetic energy on Te (51% on Te2 and 17% on Te1) and 29% on Y; and the lowest mode of the waves that double the cell, at the zone-boundary point q = (1, 0, 0) ≡ (0, 1, 0), is 12 cm⁻¹, moving the atoms mostly along a, with 64% of its kinetic energy on Te (41% on Te2 and 23% on Te1), 15% on Y and 11% on Cu. Under 40 cm⁻¹ the fit can be off by tens of cm⁻¹, and can hide a weak instability. A mode can be low because its atoms are heavy, so these shares needn't show which atom is held most loosely.", "At 600 K its phonons are strongly damped. Heat then also shifts their frequencies, which is left out, and can change the value by a third or more.", "A separate calculation of its harmonic spectrum, by frozen waves, found no imaginary mode at its own wavevectors."]}, "run_times": {"this_property": ["Drawing of randomly displaced supercells: 1 s on 4 vCPUs (AMD EPYC).", "r²SCAN+rVV10 single point, 122 runs (spin-polarised): from 33 s (36 atoms, 16 k-points) to 6.1 min (60 atoms, 30 k-points) on 16 vCPUs, summing to 4.0 h.", "PBEsol+U single point, 5 runs (12 atoms, spin-polarised): from 17 s (20 k-points, light settings) to 2.0 min (160 k-points) on 4 vCPUs (Intel Xeon), summing to 3.6 min.", "PBEsol+U search for the lowest filling of the orbitals, 2 runs (12 atoms, 10 k-points, spin-polarised, light settings): 23 to 27 s each on 4 vCPUs (Intel Xeon).", "PBEsol+U relaxation, 2 runs (12 atoms, spin-polarised): 22 s (108 k-points, 2 steps) and 33 s (81 k-points, 8 steps) on 16 vCPUs (Intel Xeon).", "PBEsol+U single point with band energies (12 atoms, 108 k-points, bands at 100 k-points, spin-polarised): 71 s on 16 vCPUs (Intel Xeon).", "PBEsol+U single point with band energies, 2 runs (12 atoms, 108 k-points, spin-polarised): 56 s (bands at 7 k-points) and 60 s (bands at 8 k-points) on 4 vCPUs (Intel Xeon).", "phono3py and FourPhonon, phonon Boltzmann transport with three-phonon scattering and randomly sampled four-phonon processes, after a fit of force constants to given forces (12 atoms, 750 three-phonon q-points): 3.2 min on 16 vCPUs (AMD EPYC).", "Together these used 67 vCPU-hours."]}}